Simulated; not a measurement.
{"formula": "Cu5Mn2O2(PO4)4", "space_group": "C2", "property": "electric field gradients and quadrupole couplings", "method": {"name": "r²SCAN+U (U = 3 eV on Cu and 1.7 eV on Mn)", "program": "dft", "known_error": "In our tests on 74 crystals, none a known magnet or with a U, 83 quadrupole couplings lay typically 10% from the measured ones, but small ones can be far off, and in four salts with nearly degenerate d orbitals Fe's Mössbauer splittings were mostly 1.6 to 3 times too large."}, "notes": ["The gradients are for atoms at rest. Vzz is the tensor's principal value of largest size. A coupling is the size of eQVzz/h, for the isotope's tabulated quadrupole moment Q (Stone, IAEA, INDC(NDS)-0833, 2021). A site's number counts its element's sites in the structure's order.", "The gradients are those of the magnetic state, whose order, uneven filling of the orbitals or slight distortion can give a site a gradient or an asymmetry that the structure's symmetry forbids. Where it makes a site's atoms differ, the largest is given. An NQR line leaves out the hyperfine field of that order, which would split it.", "The remaining notes are on the crystal's structure and ground state.", "In our tests on ten oxides and oxychlorides of divalent Cu, the gap in r²SCAN with a U missed measured ones by 0.4 eV on average, and was from 1.0 too narrow to 0.4 too wide.", "r²SCAN+U can choose the wrong magnetic order, or give one to a crystal that really has none.", "Where Cu is beyond divalent, the gap and the moments can be false: r²SCAN with a U gave both to LaCuO₃, whose films are paramagnetic metals (Wang et al., arXiv:2504.07369, 2025)."], "caution": "Some of these results are doubtful; see the notes after them.", "values": {"sites": {"Cu1": {"Vzz_1e21_V_per_m2": 19.4, "asymmetry": 0.03, "Vzz_axis": "at 15° to its shortest bond (to O)", "isotope": "63Cu", "quadrupole_coupling_size_MHz": 103, "highest_NQR_line_MHz": 51.6}, "Cu2": {"Vzz_1e21_V_per_m2": -12.6, "asymmetry": 0.1, "Vzz_axis": "at 85° to its shortest bond (to O)", "isotope": "63Cu", "quadrupole_coupling_size_MHz": 67.3, "highest_NQR_line_MHz": 33.7}, "Cu3": {"Vzz_1e21_V_per_m2": -13.4, "asymmetry": 0.03, "Vzz_axis": "at 85° to its shortest bond (to O)", "isotope": "63Cu", "quadrupole_coupling_size_MHz": 71.4, "highest_NQR_line_MHz": 35.7}, "Mn": {"Vzz_1e21_V_per_m2": -4.08, "asymmetry": 0.51, "isotope": "55Mn", "quadrupole_coupling_size_MHz": 32.5, "highest_NQR_line_MHz": 9.32}, "P1": {"Vzz_1e21_V_per_m2": -1.35, "asymmetry": 0.33}, "P2": {"Vzz_1e21_V_per_m2": -2.14, "asymmetry": 0.36}, "O1": {"Vzz_1e21_V_per_m2": 9.95, "asymmetry": 0.39, "isotope": "17O", "quadrupole_coupling_size_MHz": 6.16, "highest_NQR_line_MHz": 1.8}, "O2": {"Vzz_1e21_V_per_m2": -1.34, "asymmetry": 0.2, "isotope": "17O", "quadrupole_coupling_size_MHz": 0.829, "highest_NQR_line_MHz": 0.247}, "O3": {"Vzz_1e21_V_per_m2": 9.94, "asymmetry": 0.62, "isotope": "17O", "quadrupole_coupling_size_MHz": 6.15, "highest_NQR_line_MHz": 1.73}, "O4": {"Vzz_1e21_V_per_m2": 9.16, "asymmetry": 0.98, "isotope": "17O", "quadrupole_coupling_size_MHz": 5.67, "highest_NQR_line_MHz": 1.51}, "O5": {"Vzz_1e21_V_per_m2": 9.34, "asymmetry": 0.6, "isotope": "17O", "quadrupole_coupling_size_MHz": 5.78, "highest_NQR_line_MHz": 1.63}, "O6": {"Vzz_1e21_V_per_m2": 9.84, "asymmetry": 0.68, "isotope": "17O", "quadrupole_coupling_size_MHz": 6.09, "highest_NQR_line_MHz": 1.7}, "O7": {"Vzz_1e21_V_per_m2": 11.3, "asymmetry": 0.06, "isotope": "17O", "quadrupole_coupling_size_MHz": 6.98, "highest_NQR_line_MHz": 2.09}, "O8": {"Vzz_1e21_V_per_m2": -9.36, "asymmetry": 0.76, "isotope": "17O", "quadrupole_coupling_size_MHz": 5.8, "highest_NQR_line_MHz": 1.59}, "O9": {"Vzz_1e21_V_per_m2": 9.56, "asymmetry": 0.51, "isotope": "17O", "quadrupole_coupling_size_MHz": 5.91, "highest_NQR_line_MHz": 1.7}}}, "structure": {"cell": {"a": 12.81, "b": 6.713, "c": 8.181, "beta": 111.75}, "sites": [["Cu", "2a", 0, 0, 0], ["Cu", "4c", 0.1227, 0.6798, 0.7601], ["Cu", "4c", 0.1253, 0.1632, 0.7619], ["Mn", "4c", 0.104, 0.425, 0.4591], ["P", "4c", 0.1284, 0.9293, 0.4163], ["P", "4c", 0.1599, 0.4202, 0.0886], ["O", "4c", 0.0277, 0.9392, 0.2374], ["O", "4c", 0.0601, 0.4227, 0.6599], ["O", "4c", 0.1141, 0.7423, 0.5149], ["O", "4c", 0.1166, 0.2223, 0.9876], ["O", "4c", 0.117, 0.609, 0.9828], ["O", "4c", 0.1199, 0.1118, 0.5248], ["O", "4c", 0.1289, 0.4169, 0.2497], ["O", "4c", 0.2092, 0.9179, 0.8555], ["O", "4c", 0.2374, 0.9287, 0.3812]], "relaxed_in": "r²SCAN+U (U = 3 eV on Cu and 1.7 eV on Mn)", "starting_structure": "a guess, made by putting other elements into another crystal's structure, and relaxing or resizing it with learned potentials"}, "ground_state": {"method": "r²SCAN+U", "program": "dft", "energy_above_hull_meV_per_atom": 2, "magnetic_order": "antiferromagnetic"}, "notes_on_the_results": {"notes": ["By Löwdin's projections, Cu1's d orbitals hold 9.20 electrons, and dxy + dx²−y² − (dxz + dyz)/2 − dz² is +0.75, with z along the axis of Vzz; Cu2's d orbitals hold 9.25 electrons, and dxy + dx²−y² − (dxz + dyz)/2 − dz² is −0.67, with z along the axis of Vzz; Cu3's d orbitals hold 9.25 electrons, and dxy + dx²−y² − (dxz + dyz)/2 − dz² is −0.67, with z along the axis of Vzz. These counts move charge from anions to cations, so they compare only between sites with like neighbours, and to about 0.03 electron. A positive imbalance makes Vzz more positive, but uneven p orbitals, which aren't counted, often outweigh it.", "Where the asymmetry is near 1, Vzz's sign and axis say little.", "The remaining notes are on the crystal's structure and ground state.", "The crystal's relaxation began in space group C2/m with 29 atoms in the primitive cell, and didn't keep that symmetry.", "In rougher runs, whose k-points may differ, another magnetic order has nearly the lowest one's energy, and a gap in r²SCAN+U that is about 0.4 eV narrower.", "The electrons with a U may settle in several states, and this is the lowest that a search found in this cell."]}, "run_times": {"this_property": ["r²SCAN+U single point with electric field gradients (58 atoms, 75 k-points, spin-polarised): 9.1 min on 16 vCPUs (AMD EPYC).", "r²SCAN+U single point (58 atoms, 75 k-points, spin-polarised): 12 min on 16 vCPUs (AMD EPYC).", "Together these used 5.7 vCPU-hours."]}}